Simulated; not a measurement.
{"formula": "C30H40CoN6", "space_group": "P-1", "property": "refractive index and optical absorption", "method": {"name": "r²SCAN+rVV10 by independent particles, moved to HSE06's gap, without excitons, local fields, phonons or spin–orbit coupling", "program": "dft", "known_error": "We have no test on magnets, and in our tests on 54 other crystals with direct gaps over 1.2 eV, it missed the refractive index measured below the gap by 3% on average."}, "notes": ["HSE06 can open a false gap in a magnetic chalcogenide, pnictide or intermetallic compound of V, Cr, Fe, Co or Ni that is really a metal, or make a real gap far too wide: in one of our tests three times the measured one.", "The onsets share the error of HSE06's gap. In our tests on 44 magnetic insulators of 3d metals, HSE06 missed the measured gap, mostly an edge of absorption, by 0.7 eV on average, and was usually too wide.", "Coordinates of k are in the reciprocal axes of the conventional cell.", "The remaining notes are on the crystal's structure and ground state.", "Without a U, the gap in r²SCAN+rVV10 of a compound with moments on an open d shell can be several times too narrow.", "r²SCAN+rVV10 can choose the wrong magnetic order, or give one to a crystal that really has none."], "caution": "Some of these results are doubtful; see the notes after them.", "structure": {"cell": {"a": 8.317, "b": 8.553, "c": 10.624, "alpha": 112.76, "beta": 97.89, "gamma": 98.02}, "sites": [["N", "2i", 0.0677, 0.8794, 0.8373], ["N", "2i", 0.1235, 0.8933, 0.0871], ["N", "2i", 0.3835, 0.7062, 0.922], ["H", "2i", 0.0182, 0.356, 0.4742], ["H", "2i", 0.0483, 0.3421, 0.7618], ["H", "2i", 0.0022, 0.4813, 0.1071], ["H", "2i", 0.0055, 0.483, 0.273], ["H", "2i", 0.0964, 0.0246, 0.4223], ["H", "2i", 0.134, 0.8085, 0.5262], ["H", "2i", 0.1437, 0.797, 0.8404], ["H", "2i", 0.1836, 0.6941, 0.6289], ["H", "2i", 0.1957, 0.8167, 0.0326], ["H", "2i", 0.2272, 0.2438, 0.0238], ["H", "2i", 0.2765, 0.4454, 0.661], ["H", "2i", 0.2858, 0.2258, 0.8654], ["H", "2i", 0.305, 0.4351, 1.0016], ["H", "2i", 0.2902, 0.4515, 0.3116], ["H", "2i", 0.3124, 0.3454, 0.4909], ["H", "2i", 0.3195, 0.1258, 0.6256], ["H", "2i", 0.3966, 0.12, 0.2622], ["H", "2i", 0.4283, 0.5556, 0.6062], ["H", "2i", 0.4332, 0.8407, 0.6019], ["H", "2i", 0.4191, 0.947, 0.7778], ["Co", "1a", 0, 0, 0], ["C", "2i", 0.0303, 0.8776, 0.7113], ["C", "2i", 0.0334, 0.5657, 0.219], ["C", "2i", 0.069, 0.0156, 0.3168], ["C", "2i", 0.087, 0.7496, 0.5923], ["C", "2i", 0.1451, 0.9086, 0.2178], ["C", "2i", 0.2133, 0.6556, 0.2649], ["C", "2i", 0.2661, 0.8167, 0.2617], ["C", "2i", 0.316, 0.3016, 0.9783], ["C", "2i", 0.3315, 0.5763, 0.3088], ["C", "2i", 0.373, 0.4287, 0.5996], ["C", "2i", 0.4356, 0.8951, 0.2992], ["C", "2i", 0.4506, 0.1881, 0.6574], ["C", "2i", 0.4829, 0.2975, 0.034], ["C", "2i", 0.4972, 0.0661, 0.295], ["C", "2i", 0.4999, 0.3471, 0.6513]], "relaxed_in": "r²SCAN+rVV10", "starting_structure": "a measured one from the Crystallography Open Database"}, "values": {"refractive_index_at_long_wavelengths": 1.69, "electronic_permittivity": 2.86, "refractive_index_at_589_nm": 1.72, "refractive_index_at_589_nm_by_polarisation": {"at 48° from b": 1.65, "at 41° from c": 1.69, "at 47° from a": 1.82}, "birefringence_at_long_wavelengths": 0.16, "birefringence_at_589_nm": 0.173, "abbe_number": 33, "onset_of_direct_absorption_at_1_per_μm_eV": 4.7, "onset_above_band_gap_eV": 0.94, "onset_of_direct_absorption_at_10_per_μm_eV": 4.75, "direct_absorption_at_589_nm_per_μm": 0, "efficiency_of_an_ideal_solar_cell_0.5_μm_thick_by_direct_absorption_percent": 0.0}, "ground_state": {"method": "r²SCAN+rVV10", "program": "dft", "energy_above_hull_meV_per_atom": 121, "magnetic_order": "ferromagnetic", "kind_of_order_is_decided_in_this_method": false}, "notes_on_the_results": {"notes": ["Every transition is moved up by 2.13 eV, which makes the least direct gap 3.83 eV, as in HSE06. The band gap in HSE06 is 3.77 eV, and without a phonon or the flip of a spin nothing is absorbed between the two.", "The transition across r²SCAN+rVV10's least direct gap, at the zone-boundary point k = (0.5, −0.5, 0), is forbidden or nearly so: its Kane energy 2|p|²/m is under 0.01 eV. The first transition at that point whose mean Kane energy is 1 eV or more lies 2.26 eV higher.", "Direct absorption that is under 1 per μm, but can still matter in a thick piece, begins at the least direct gap of 3.83 eV.", "Some polarisation reaches 1 per μm at 4.69 eV, and at 5.32 eV all of them do, a spread of 0.62 eV. The first polarisation lies at 4° from c and the last at 44° from b, 73° apart.", "Up to 11 eV, the mean ε₂, smoothed by 0.1 eV, has 6 peaks, of which the lowest in energy and the most prominent are 1.2 at 5.1 eV, 1.8 at 6.2 eV, 4.7 at 7.2 eV and 3.1 at 10.4 eV.", "The shift exceeds the gap that it corrects, so the strength of the absorption near the edge is uncertain. Where that absorption is strong, the index is uncertain too, even at long wavelengths. In a magnet one shift for all transitions is crude, and those within an ion's own shell, which colour many such crystals, are missing.", "The remaining notes are on the crystal's structure and ground state.", "Its volume ends 7% smaller than in the measured structure from which it began. The calculation leaves out thermal and zero-point expansion.", "The magnetic order is undecided, since the lowest states are too close to rank with confidence. The spins lie 8.3 Å or more apart and hardly couple, so they would be paramagnetic at all but the lowest temperatures."]}, "run_times": {"this_property": ["HSE06 single point with band energies (77 atoms, 12 k-points, bands at 7 k-points, spin-polarised): 3.0 min on 32 vCPUs (Intel Xeon).", "r²SCAN+rVV10 single point with independent-particle optics (77 atoms, 72 k-points, 36-point k-mesh for the optics, 282 bands, k·p interpolation between the k-points, spin-polarised): 6.4 min on 16 vCPUs (Intel Xeon).", "r²SCAN+rVV10 single point with independent-particle optics (77 atoms, 72 k-points, 1 k-point for the optics, 102 empty bands, spin-polarised): 4.5 min on 16 vCPUs (Intel Xeon).", "Together these used 4.5 vCPU-hours."]}}